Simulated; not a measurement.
{"formula": "NaGaSi2O6", "space_group": "C2/c", "property": "dielectric response", "method": {"name": "r²SCAN perturbation theory, at 0 K", "program": "dft", "known_error": "In our tests against measurements, in r²SCAN, electronic permittivities of main-group and closed-shell compounds were typically 4% too high (65 crystals), and static ones under 20 were 4% off (85, mostly measured at room temperature)."}, "notes": ["The indices and the reflectance, at normal incidence, hold well below the gap and above the vibrations, and the polarisability is by Clausius and Mossotti's relation. A single permittivity is a mean over directions, and the single index and the reflectance follow from the mean electronic permittivity. The principal indices are listed lowest first, and the birefringence is their spread.", "Tensors have x along a and y in the plane of a and b, and a Born tensor is that of the atom at its site's listed position, with a row for each direction of the field. An element's sites are numbered in the structure's order.", "The listed frequencies are harmonic, at Γ and transverse, with each degenerate set given once. Stability away from Γ wasn't calculated.", "The remaining notes are on the crystal's structure and ground state.", "The gap in r²SCAN is typically 20 to 30% too narrow, by our tests."], "structure": {"cell": {"a": 9.566, "b": 8.696, "c": 5.277, "beta": 107.73}, "sites": [["Na", "4e", 0, 0.2001, 0.25], ["Ga", "4e", 0, 0.5976, 0.25], ["Si", "8f", 0.2087, 0.0913, 0.7668], ["O", "8f", 0.1121, 0.4215, 0.1341], ["O", "8f", 0.1408, 0.2592, 0.6965], ["O", "8f", 0.1472, 0.0098, 0.9914]], "relaxed_in": "r²SCAN", "starting_structure": "a measured one from the Crystallography Open Database"}, "values": {"static_permittivity": 7.54, "electronic_permittivity": 2.89, "ionic_permittivity": 4.65, "refractive_index": 1.7, "principal_refractive_indices": [1.696, 1.696, 1.705], "birefringence": 0.009, "reflectance_below_the_gap": 0.067, "electronic_polarisability_Å3_per_formula_unit": 9.64, "static_permittivity_tensor": [[7.74, 0, -0.33], [0, 7.35, 0], [-0.33, 0, 7.52]], "electronic_permittivity_tensor": [[2.88, 0, 0.01], [0, 2.88, 0], [0.01, 0, 2.9]], "born_charges_e": [{"site": "Na", "mean": 1.1, "tensor": [[1.1, 0, 0], [0, 1.09, 0], [0, 0, 1.1]]}, {"site": "Ga", "mean": 3.3, "tensor": [[3.41, 0, 0.02], [0, 3.3, 0], [0.01, 0, 3.19]]}, {"site": "Si", "mean": 3.33, "tensor": [[3.17, -0.46, 0.01], [-0.2, 3.35, -0.1], [0.01, 0.01, 3.48]]}, {"site": "O1", "mean": -1.89, "tensor": [[-2.21, 0.38, -0.25], [0.3, -1.54, -0.19], [-0.23, -0.16, -1.91]]}, {"site": "O2", "mean": -1.83, "tensor": [[-1.72, 0.68, -0.05], [0.6, -2.34, 0.11], [-0.04, 0.08, -1.42]]}, {"site": "O3", "mean": -1.82, "tensor": [[-1.49, -0.24, 0.28], [-0.21, -1.67, 0.66], [0.25, 0.73, -2.3]]}], "infrared_active_frequencies_cm-1": [134, 157, 197, 229, 237, 253, 275, 279, 290, 322, 375, 381, 394, 398, 452, 463, 497, 533, 560, 639, 743, 843, 874, 975, 1030, 1039, 1053], "permittivity_that_each_adds": [0.38, 0.0, 0.38, 0.26, 0.02, 0.42, 0.07, 0.04, 0.81, 0.0, 0.27, 0.07, 0.17, 0.01, 0.62, 0.11, 0.12, 0.02, 0.07, 0.06, 0.01, 0.02, 0.26, 0.21, 0.1, 0.05, 0.11], "other_optical_frequencies_cm-1": [120, 135, 169, 177, 187, 194, 208, 218, 253, 286, 301, 327, 349, 356, 369, 373, 400, 465, 506, 537, 543, 558, 682, 768, 873, 973, 977, 1014, 1034, 1061], "highest_polar_longitudinal_frequency_cm-1": 1168}, "ground_state": {"method": "r²SCAN", "program": "dft", "energy_above_hull_meV_per_atom": 0, "magnetic_order": "none"}, "notes_on_the_results": {"notes": ["Of the 4.65 that the ions add to the mean permittivity, 0.81 comes from the vibration at 290 cm⁻¹ (kinetic energy 64% O and 25% Ga), 0.62 from that at 452 cm⁻¹ (78% O and 18% Si) and 0.42 from that at 253 cm⁻¹ (46% O, 25% Na and 20% Ga). The lowest vibration that adds 0.1 or more is at 134 cm⁻¹ (71% Na and 17% O), and adds 0.38. The polar vibrations' mean frequency, weighted by what each adds and taken over inverse squares, is 272 cm⁻¹.", "The lowest optical vibration's kinetic energy is 82% Na, and the highest one's 85% O and 15% Si.", "The structure's symmetry forbids piezoelectricity."]}, "run_times": {"this_property": ["r²SCAN DFPT Γ-point phonons, permittivity and Born charges with their ground state (20 atoms, 45 k-points, further k-points of its own for the field's response): 1.9 min on 4 vCPUs (Intel Xeon 6975P-C)."]}}